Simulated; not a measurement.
{"formula": "CuB2O4", "space_group": "I-42d", "property": "the electronic and static permittivities, Born charges and optical vibrations at Γ", "method": {"name": "the dielectric response, starting from the crystal as relaxed in PBE", "program": "our DFT code", "run_in": "PBE", "as_run": ["Our DFT code calculated the response to a field and the vibrations at Γ by perturbation theory in PBE, for the relaxed crystal, in its magnetic order and averaged over that order's domains."], "by_quantity": ["birefringence: PBE, of the electrons alone, at long wavelengths; in size", "refractive index: PBE, of the electrons alone, at long wavelengths"], "in_general": "Perturbation theory gives the electronic permittivity and, except in most magnets, the Born charges. Where it can't take the ground state's functional, another stands in. Harmonic vibrations give the ions' part. Against measurements, r²SCAN's electronic permittivity was typically 5% off (HSE06's 2%), at worst 31% high or 66% low, and the top frequency 3%. Across 120 crystals, r²SCAN's static permittivity was typically 4% off below 20, and 21% above. Our DFT code gives the electrons' response and force constants. A repeat uses VASP. Our own scripts take slopes where runs give only forces or Berry phases, impose symmetry and sum rules, find the modes, and apply Gonze and Lee's formulas.", "caveats": ["In our tests r²SCAN's ε∞ was 7% above measurement in GaAs, but 29% in Cu₂O, whose band edge has d states."]}, "notes": ["Our DFT code calculated the response to a field and the vibrations at Γ by perturbation theory in PBE, for the relaxed crystal, in its magnetic order and averaged over that order's domains."], "caution": "Some of these results are doubtful; see the notes after them.", "values": {"electronic_permittivity": 5.0, "static_permittivity": 7.9, "refractive_index": 2.235, "birefringence": 0.186, "lowest_optical_vibration_at_Γ_in_cm⁻¹": 104, "highest_vibration_at_Γ_without_the_longitudinal_shift_in_cm⁻¹": 1143, "highest_vibration_at_Γ_with_the_longitudinal_shift_in_cm⁻¹": 1143}, "structure": {"cell": {"a": 11.595, "c": 5.688}, "sites": [["Cu", "4a", 0, 0, 0], ["Cu", "8d", 0.4182, 0.25, 0.125], ["B", "8d", 1, 0.25, 0.125], ["B", "16e", 0.1476, 0.6853, 0.4472], ["O", "8d", 0.2525, 0.25, 0.125], ["O", "8d", 0.5843, 0.25, 0.125], ["O", "16e", 0.0694, 0.6597, 0.2456], ["O", "16e", 0.074, 0.1872, 0.2963]], "relaxed_in": "PBE", "starting_structure": "a measured one from the Crystallography Open Database"}, "notes_on_the_results": {"notes": ["Electronic permittivity ε∞, with the ions held: 5.27 in the plane of a and b and 4.45 along c, with a mean of 5.00. Well below the gap and above the vibrations, the mean gives a refractive index of 2.235, and the birefringence is 0.186, with the lower index for a field along c. In PBE, whose gaps are usually too narrow, the least direct gap is only 0.80 eV, so the index and the figures that follow from it may be too large. In our tests r²SCAN's ε∞ was 7% above measurement in GaAs, but 29% in Cu₂O, whose band edge has d states.", "Born charges in e, as means over directions, with their range over an element's sites: Cu +1.85, B +2.46 to +2.52, O −1.76 to −1.63.", "Static permittivity, with the ions free and the cell held: 8.07 in the plane of a and b and 7.62 along c, with a mean of 7.92. Of the 2.92 that the ions add to the mean, 0.37 comes from the vibration at 943 cm⁻¹ (kinetic energy 79% B and 21% O), 0.30 from that at 285 cm⁻¹ (57% O and 35% Cu) and 0.30 from that at 891 cm⁻¹ (53% O and 47% B). The lowest vibration that adds 0.1 or more is at 201 cm⁻¹ (55% O, 33% Cu and 12% B), and adds 0.12. The polar vibrations' mean frequency, weighted by what each adds and taken over inverse squares, is 404 cm⁻¹. That leaves out those under 201 cm⁻¹, which together add only 0.05.", "Optical vibrations at Γ, without the longitudinal shift, run from 104 to 1143 cm⁻¹, and number 123. The lowest one's kinetic energy is 71% Cu and 24% O, and the highest one's 79% B and 21% O. With the field that a long polar wave brings, the polar vibrations reach 1122 cm⁻¹ at most, so the highest frequency is still the 1143 of one that isn't polar."], "on_the_method": {"caveats": ["In PBE, whose gaps are usually too narrow, the least direct gap is only 0.80 eV, so the index and the figures that follow from it may be too large."]}}, "run_times": {"this_calculation": ["Our DFT code, PBE DFPT Γ-point phonons, permittivity and Born charges with their ground state (42 atoms, 160 k-points, 640-point k-mesh for the field's response in a reduced basis, spin-polarised): 80 min on 32 vCPUs (AMD EPYC)."]}}